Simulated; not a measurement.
{"formula": "Mg4ZrZn5", "space_group": "P4/mmm", "property": "Bader charges", "method": {"name": "r²SCAN, with Bader's analysis of the density", "program": "our DFT code", "known_error": "In our tests on over 100 crystals, our DFT code's and VASP's mean charges of an element differed by 0.01 e in the median, and by about 0.3 e at most, in perchlorates, where our DFT code's match a calculation with all the electrons."}, "notes": ["Sites are numbered by element in the order of the structure's list, and are given only where an element's atoms differ by 0.05 e or more.", "A Bader charge is not an oxidation state: in a salt it's usually smaller, and in an alloy it also counts how the atoms share the space.", "Our own script averages the atoms' charges, and gives any maximum of the density on a bond between two like atoms of a non-metal or metalloid to those atoms.", "Electrons between the atoms, as in an electride, count as an atom's unless the density has a maximum there."], "values": {"mean_charges_e": {"Mg": 1.54, "Zr": 1.04, "Zn": -1.44}, "charges_of_unlike_sites_e": {"Zn1": -1.51, "Zn2": -1.26, "Zn3": -1.59}, "mean_basin_volumes_Å3": {"Mg": 6.3, "Zr": 17.2, "Zn": 26.4}}, "structure": {"cell": {"a": 3.223, "c": 16.802}, "sites": [["Mg", "2g", 0, 0, 0.2037], ["Mg", "2g", 0, 0, 0.4014], ["Zr", "1a", 0, 0, 0], ["Zn", "1d", 0.5, 0.5, 0.5], ["Zn", "2h", 0.5, 0.5, 0.1064], ["Zn", "2h", 0.5, 0.5, 0.3022]], "relaxed_in": "r²SCAN", "starting_structure": "a calculated one from the Alexandria database"}, "ground_state": {"method": "r²SCAN", "program": "our DFT code", "energy_above_hull_meV_per_atom": 68, "magnetic_order": "none"}, "run_times": {"this_property": ["Our DFT code, r²SCAN single point with Bader charges (10 atoms, 484 k-points): 19 s on 4 vCPUs (AMD EPYC)."]}}